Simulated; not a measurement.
{"formula": "BiRhSe", "space_group": "P2_13", "property": "point defect", "of": {"defect": "F on Se's site"}, "method": {"name": "r²SCAN supercell at one k-point, searched from several starting structures in PBEsol, corrected for its size, and set against HSE06's band edges", "program": "VASP 6.6.1, with our DFT code for the band edges and the permittivity, and pydefect 0.10.1 for the correction", "known_error": "Twenty donors' levels were 0.15 eV from measured ones on average, but the seven deeper than 0.1 eV were 0.4 off and the worst 1.4; formation energies were 0.5 eV off for Schottky and Frenkel pairs, nearly all in halides, and a like calculation of neutral oxygen vacancies was 0.8 eV off."}, "notes": ["Charges from +1 to −1 were calculated, in a supercell of 48 atoms whose images lie 11.0 Å apart. There, at one k-point, VASP relaxed eight defect structures with PBEsol, and then, with r²SCAN, the best at each charge that the defect held. A relaxation stops, often at its first step in the second functional, once it is predicted to gain under 4 meV more in the first or 8 meV in the second, and that gain is counted. One that runs out of steps may have up to 50 meV left. The size correction (after Kumagai and Oba) uses a static permittivity of 35.", "This method can miss carriers that trap themselves on low-spin Co in its oxides, so it may miss one on Rh here, and a shallow level may in truth be deep.", "F₂ is taken as no richer than at 1000 K and 1 bar, and all else is at 0 K.", "A DX centre isn't ruled out, since the search has missed that deep state of charge −1 in other such donors. Only the nearest neighbours are listed, so longer bonds may be left out.", "The remaining notes are on the crystal's structure and ground state.", "The ground state's two gaps alone don't show whether spin–orbit coupling has inverted the bands.", "Without spin–orbit coupling, the gap in r²SCAN of a compound of Pb, Bi or Po can be far wider than the real one, as it is in PbTe and Bi₂Te₃.", "With spin–orbit coupling a gap in r²SCAN is usually too narrow, unless the bands are inverted, so it needn't be nearer the real one than the gap without."], "structure": {"cell": {"a": 6.34}, "sites": [["Bi", "4a", 0.3709, 0.3709, 0.3709], ["Rh", "4a", 0.0127, 0.0127, 0.0127], ["Se", "4a", 0.6219, 0.6219, 0.6219]], "relaxed_in": "r²SCAN", "starting_structure": "a calculated one from the Materials Project"}, "values": {"host_band_gap_eV": 0.7, "stable_charges": [1, 0], "further_charges_may_be_stable": true, "transition_levels": [{"charges": "+1/0", "above_valence_band_eV": 0.68, "below_conduction_band_eV": 0.02, "kind": "shallow donor"}], "formation_energy_with_fermi_level_at_valence_band_top_eV": {"+1": 1.03, "0": 1.71}, "formation_energy_with_fermi_level_in_mid_gap_eV": 1.39, "growth_for_these_energies": {"favours_the_defect": "most", "chemical_potentials_from_elements_at_0_K_eV": {"F": -3.35, "Se": -1.05}, "in_equilibrium_with": ["elemental Rh", "solid BiF₃ from the Materials Project", "solid RhBi from the Materials Project"]}}, "ground_state": {"method": "r²SCAN", "program": "our DFT code", "energy_above_hull_meV_per_atom": 0, "magnetic_order": "none"}, "notes_on_the_results": {"notes": ["Aligned by the mean electrostatic potential, HSE06's valence-band top lies 0.23 eV below r²SCAN's, and its conduction-band bottom 0.03 eV above r²SCAN's, whose gap is 0.44 eV with the supercell's settings. These values leave out spin–orbit coupling, which narrows the ground state's gap by 0.11 eV. Unless it is said below, a deep level stays put while those edges move, so its depth changes by that edge's shift.", "The level (+1/0) is shallow: no deeper state of its electron was found by a search that began in PBEsol, and a hydrogen-like model with a calculated band mass of 2.1 free-electron masses binds it by roughly 0.023 eV.", "At a charge of +1, it has 1 Bi at 2.25 Å and 1 Rh at 2.70 Å, where Se had 3 Rh at 2.56 Å and 1 Bi at 2.76 Å, and lies 0.5 Å off the site."]}, "run_times": {"this_property": ["Our DFT code, HSE06 single point with band energies (12 atoms, 54 k-points, bands at 4 k-points): 3.2 min on 16 vCPUs (Intel Xeon).", "Our DFT code, HSE06 single point (12 atoms, 54 k-points): 29 s on 16 vCPUs (Intel Xeon).", "Our DFT code, r²SCAN single point with band energies (12 atoms, 5×5×5 k-mesh, bands at 4 k-points): 16 s on 4 vCPUs (Intel Xeon).", "Our DFT code, r²SCAN DFPT Γ-point phonons, permittivity and Born charges with their ground state (12 atoms, 250 k-points, 360-point k-mesh for the field's response in a reduced basis): 33 min on 16 vCPUs (Intel Xeon).", "pydefect, finite-size charge corrections, 7 runs: 2 to 3 s each on 4 vCPUs (AMD EPYC), summing to 15 s.", "Its runs, timed or not, include those on the perfect crystal, and any on an element, but not those behind its hull of competing phases."]}}